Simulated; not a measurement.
{"formula": "BiSbO4", "space_group": "C2/c", "property": "Bader charges", "method": {"name": "r²SCAN, with Bader's analysis of the density", "program": "our DFT code", "known_error": "In our tests on over 100 crystals, our DFT code's and VASP's mean charges of an element differed by 0.01 e in the median, and by about 0.3 e at most, in perchlorates, where our DFT code's match a calculation with all the electrons."}, "notes": ["A Bader charge is not an oxidation state: in a salt it's usually smaller, and in an alloy it also counts how the atoms share the space.", "Our own script averages the atoms' charges, and gives any maximum of the density on a bond between two like atoms of a non-metal or metalloid to those atoms.", "The values leave out spin–orbit coupling.", "The remaining notes are on the crystal's structure and ground state.", "A crystal with this formula and space group has been made, but this one began from another, predicted structure, and needn't have the same arrangement of atoms.", "With spin–orbit coupling a gap in r²SCAN is usually too narrow, so it needn't be nearer the real one than the gap without."], "structure": {"cell": {"a": 7.124, "b": 11.054, "c": 5.034, "beta": 125.39}, "sites": [["Bi", "4e", 0, 0.1526, 0.25], ["Sb", "4e", 0, 0.5849, 0.25], ["O", "8f", 0.152, 0.2899, 0.6612], ["O", "8f", 0.2064, 0.462, 0.2172]], "relaxed_in": "r²SCAN", "starting_structure": "a calculated one from the Alexandria database"}, "values": {"mean_charges_e": {"Bi": 2.06, "Sb": 3.02, "O": -1.27}, "mean_basin_volumes_Å3": {"Bi": 17.9, "Sb": 9.4, "O": 13.4}}, "ground_state": {"method": "r²SCAN", "program": "our DFT code", "energy_above_hull_meV_per_atom": 61, "magnetic_order": "none"}, "notes_on_the_results": {"notes": ["The remaining notes are on the crystal's structure and ground state.", "The crystal lies 61 meV per atom above another structure of this formula, a measured one (COD 1558107) in space group C2/c too but with its atoms arranged differently.", "Without spin–orbit coupling, a wide gap in r²SCAN of an oxide of Bi is typically within about 10% of the measured edge of absorption."]}, "run_times": {"this_property": ["Our DFT code, r²SCAN single point with Bader charges (12 atoms, 240 k-points): 15 s on 4 vCPUs (AMD EPYC)."]}}